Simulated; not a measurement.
{"formula": "Te4O9", "space_group": "R-3", "property": "point defect", "of": {"defect": "S on O's site", "site": ["O", "18f", 0.0328, 0.1795, 0.9004]}, "method": {"name": "r²SCAN+rVV10 supercell at one k-point, searched from several starting structures in PBEsol, relaxed in VASP, given its energies by single points in our DFT code, corrected for its size, and set against HSE06's band edges", "program": "VASP 6.6.1 for the supercells' structures, with our DFT code for their energies, our DFT code for the band edges and the permittivity, and pydefect 0.10.1 for the correction", "known_error": "This sort of defect wasn't checked systematically, but donors' levels deeper than 0.1 eV were 0.4 eV from measured ones on average, and anion vacancies' 0.6 eV; formation energies were 0.5 eV off for Schottky and Frenkel pairs, nearly all in halides, and a like calculation of neutral oxygen vacancies was 0.8 eV off. All those tests but the oxygen vacancies' had VASP's energies for the supercells, and not our DFT code's. The cells weren't relaxed again in our DFT code, which would usually change the energies only slightly. A capture's relaxation and emission peak are more sensitive to that."}, "notes": ["Charges from +4 to −2 were calculated, in a supercell of 104 atoms whose images lie 11.8 Å apart. There, at one mean-value k-point, away from Γ, VASP relaxed 25 defect structures with PBEsol, and then, with r²SCAN+rVV10, the best at each charge that the defect held. A relaxation stops, often at its first step in the second functional, once it is predicted to gain under 4 meV more in the first or 8 meV in the second, and that gain is counted. One that runs out of steps may have up to 50 meV left. The size correction (after Kumagai and Oba) uses a static permittivity of 7 to 22 by axis. Of three sites it is on the one that is lowest at a charge of 0, by 0.10 and 0.42 eV in PBEsol. Its other charges were started only there, and on another site its levels may differ.", "The remaining notes are on the crystal's structure and ground state.", "The gap in r²SCAN+rVV10 is typically 20 to 30% too narrow, by our tests."], "caution": "Some of these results are doubtful; see the notes after them.", "structure": {"cell": {"a": 9.327, "c": 14.463}, "sites": [["Te", "6c", 0, 0, 0.1817], ["Te", "18f", 0.0214, 0.2847, 0.5808], ["O", "18f", 0.0187, 0.1736, 0.2593], ["O", "18f", 0.0303, 0.7713, 0.5461], ["O", "18f", 0.0328, 0.1795, 0.9004]], "relaxed_in": "r²SCAN+rVV10", "starting_structure": "a measured one from the Crystallography Open Database"}, "values": {"host_band_gap_eV": 3.57, "stable_charges": [4, 0], "further_charges_may_be_stable": true, "transition_levels": [{"charges": "+4/0", "above_valence_band_eV": 1.34, "below_conduction_band_eV": 2.23}], "formation_energy_with_fermi_level_at_valence_band_top_eV": {"+4": null, "+3": 1.73, "+2": 2.99, "+1": 4.37, "0": 5.51}, "formation_energy_with_fermi_level_in_mid_gap_eV": 5.51, "growth_for_these_energies": {"chemical_potentials_from_elements_at_0_K_eV": {"S": -3.5, "O": -0.81}, "in_equilibrium_with": ["solid TeO₂ from the Materials Project", "solid Te₂SO₇ from the Materials Project"]}}, "ground_state": {"method": "r²SCAN+rVV10", "program": "our DFT code", "energy_above_hull_meV_per_atom": 0, "magnetic_order": "none"}, "notes_on_the_results": {"notes": ["Aligned by the mean electrostatic potential, HSE06's valence-band top lies 0.53 eV below r²SCAN+rVV10's, and its conduction-band bottom 0.28 eV above r²SCAN+rVV10's, whose gap is 2.76 eV with the supercell's settings. These values leave out spin–orbit coupling, which hardly changes the ground state's gap. Unless it is said below, a deep level stays put while those edges move, so its depth changes by that edge's shift.", "The formation energies and levels are from single points in our DFT code with r²SCAN+rVV10, at the same k-point, on the structures that VASP relaxed: the perfect cell's and the defect's at charges of +4, +3, +2, +1, 0, −1 and −2. The elements' energies are our DFT code's too, as the chemical potentials are. The structures, the spins, the orbitals that decide which states count and the relaxation that follows a capture are VASP's. So are r²SCAN's own gap and band edges above, and the energy by which the perfect crystal traps a carrier, which therefore compares only roughly with the energies here.", "The level (+4/0) takes more than one electron at once (negative U), and there the charge +3 lies 0.23 eV higher, +2 lies 0.16 eV higher and +1 lies 0.19 eV higher.", "At a charge of 0, it has 2 Te at 2.37 Å and 2 O at 2.81 Å, where O had 2 Te at 1.92 to 1.95 Å and 2 O at 2.67 to 2.73 Å, and lies 0.5 Å off the site. At a charge of −2, it has 2 Te at 2.38 Å and 1 O at 2.68 Å, where O had 2 Te at 1.92 to 1.95 Å and 1 O at 2.73 Å, and lies 0.4 Å off the site. At a charge of +4, it has 3 O at 1.46 to 1.61 Å, where O had 2 Te at 1.92 to 1.95 Å, and lies 1.9 Å off the site, and one O atom has moved 1.1 Å off its site.", "At a charge of +2 it or the atoms near it can rearrange, but the best such structure that was found misses being stable by 0.16 eV where it comes nearest: it has 3 O at 1.47 to 1.63 Å, where O had 2 Te at 1.92 to 1.95 Å, and lies 1.7 Å off the site, and one O atom has moved 1.5 Å towards the defect's site.", "By these energies the crystal can't form from O₂ at 1000 K and 1 bar (−1.10 eV for O), so the growth that needs the least of that gas is taken, whether or not it is the best.", "At a charge of 0 at least one starting structure didn't settle, or rearranged the whole cell, and is left out.", "At a charge of −2, but for the move of the conduction-band bottom to HSE06's, electrons are bound hardly more deeply than in the perfect crystal, if at all, and may lie on the host. So that charge isn't counted. Whether a charge more negative than 0 is stable isn't known, since that turns on an energy that this method can't give.", "These numbers aren't settled, and are only for information. With the Fermi level at the valence-band top, the formation energy came out at 8.76 eV at a charge of −1 and 11.78 eV at −2. Counted from the valence-band top, the runs put the level (0/−2) at 3.13 eV.", "The size correction reaches 1.9 eV, so the energy at a charge of +4 is less sure. An electron that might trap itself beside it wasn't sought. Only the nearest neighbours are listed, so longer bonds may be left out. HSE06 often makes so wide a gap too narrow, by a few tenths of an eV or, in the widest, by over 2 eV, so levels may lie further from one edge or both than is given, and one just inside the true gap may be missed. The edges' error also passes into the formation energies of charged states, and of those with a shallow or localised carrier.", "With two or more holes, this defect may have a lower structure than the search found, since the atoms around it can then bond or move in more ways than were tried. So the values that this is likeliest to change aren't given, and the others are for the structures that were found."]}, "run_times": {"this_property": ["Our DFT code, r²SCAN single point (26 atoms, 32 k-points): 16 s on 4 vCPUs (Intel Xeon).", "Our DFT code, r²SCAN single point (26 atoms, 5×5×5 k-mesh): 8 s on 16 vCPUs (Intel Xeon).", "Our DFT code, r²SCAN single point with band energies, 3 runs (26 atoms, 32 k-points): from 12 s (bands at 15 k-points) to 16 s (bands at 48 k-points) on 16 vCPUs (AMD EPYC), summing to 43 s.", "Our DFT code, r²SCAN single point with band energies (26 atoms, 50 k-points, bands at 4 k-points): 10 s on 4 vCPUs (AMD EPYC).", "Our DFT code, HSE06 single point with band energies (26 atoms, 32 k-points, bands at 1 k-point): 55 s on 16 vCPUs (AMD EPYC).", "Our DFT code, r²SCAN DFPT Γ-point phonons, permittivity and Born charges with their ground state (26 atoms, 50 k-points, 72-point k-mesh for the field's response in a reduced basis): 12 min on 16 vCPUs (AMD EPYC).", "pydefect, finite-size charge corrections, 29 runs: 2 to 3 s each on 4 vCPUs (Intel Xeon), summing to 64 s.", "Our DFT code, r²SCAN+rVV10 single point, 5 runs (104 atoms, 1 k-point): from 10 min (charged cell) to 21 min on 4 vCPUs (Intel Xeon), summing to 64 min.", "Our DFT code, r²SCAN+rVV10 single point, 3 runs (104 atoms, 1 k-point, spin-polarised, charged cell): 1.8 to 7.8 min each on 16 vCPUs (Intel Xeon), summing to 12 min.", "Our DFT code, r²SCAN+rVV10 single point with band energies (26 atoms, 50 k-points, bands at 4 k-points): 56 s on 4 vCPUs (Intel Xeon).", "Its runs, timed or not, include those on the perfect crystal, and any on an element, but not those behind its hull of competing phases."]}}